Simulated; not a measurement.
{"formula": "C14H4S12", "space_group": "P-1", "property": "electric field gradients and quadrupole couplings", "method": {"name": "r²SCAN+rVV10", "program": "dft", "known_error": "In our tests on 74 crystals, 83 quadrupole couplings of various elements lay typically 10% from the measured ones, and within 25% four times in five, though small ones can be far off."}, "notes": ["The gradients are for atoms at rest. Vzz is the tensor's principal value of largest size. A coupling is the size of eQVzz/h, for the isotope's tabulated quadrupole moment Q (Stone, IAEA, INDC(NDS)-0833, 2021). A site's number counts its element's sites in the structure's order.", "Our tests had no ²H. Where water or a CH₃, NH₃ or NH₄ group turns, a measured coupling is an average, and can be far smaller."], "caution": "Some of these results are doubtful; see the notes after them.", "values": {"sites": {"C1": {"Vzz_1e21_V_per_m2": 1.77, "asymmetry": 0.41}, "C2": {"Vzz_1e21_V_per_m2": -2.5, "asymmetry": 0.14}, "C3": {"Vzz_1e21_V_per_m2": -2.38, "asymmetry": 0.29}, "C4": {"Vzz_1e21_V_per_m2": 2.9, "asymmetry": 0.34}, "C5": {"Vzz_1e21_V_per_m2": 1.75, "asymmetry": 0.18}, "C6": {"Vzz_1e21_V_per_m2": 1.74, "asymmetry": 0.22}, "C7": {"Vzz_1e21_V_per_m2": 2.6, "asymmetry": 0.37}, "H1": {"Vzz_1e21_V_per_m2": 2.84, "asymmetry": 0.07, "isotope": "2H", "quadrupole_coupling_size_MHz": 0.197, "highest_NQR_line_MHz": 0.151}, "H2": {"Vzz_1e21_V_per_m2": 2.83, "asymmetry": 0.07, "isotope": "2H", "quadrupole_coupling_size_MHz": 0.195, "highest_NQR_line_MHz": 0.15}, "S1": {"Vzz_1e21_V_per_m2": -23.7, "asymmetry": 0.79, "Vzz_axis": "at 89° to its shortest bond (to C)", "isotope": "33S", "quadrupole_coupling_size_MHz": 39.8, "highest_NQR_line_MHz": 21.9}, "S2": {"Vzz_1e21_V_per_m2": -24.0, "asymmetry": 0.79, "Vzz_axis": "at 90° to its shortest bond (to C)", "isotope": "33S", "quadrupole_coupling_size_MHz": 40.3, "highest_NQR_line_MHz": 22.2}, "S3": {"Vzz_1e21_V_per_m2": -23.8, "asymmetry": 0.79, "Vzz_axis": "at 88° to its shortest bond (to C)", "isotope": "33S", "quadrupole_coupling_size_MHz": 39.9, "highest_NQR_line_MHz": 22.0}, "S4": {"Vzz_1e21_V_per_m2": -24.0, "asymmetry": 0.79, "Vzz_axis": "at 88° to its shortest bond (to C)", "isotope": "33S", "quadrupole_coupling_size_MHz": 40.3, "highest_NQR_line_MHz": 22.1}, "S5": {"Vzz_1e21_V_per_m2": -22.5, "asymmetry": 0.85, "Vzz_axis": "at 87° to its shortest bond (to C)", "isotope": "33S", "quadrupole_coupling_size_MHz": 37.7, "highest_NQR_line_MHz": 21.0}, "S6": {"Vzz_1e21_V_per_m2": -22.7, "asymmetry": 0.84, "Vzz_axis": "at 87° to its shortest bond (to C)", "isotope": "33S", "quadrupole_coupling_size_MHz": 38.0, "highest_NQR_line_MHz": 21.1}}}, "structure": {"cell": {"a": 6.149, "b": 6.371, "c": 12.144, "alpha": 97.68, "beta": 103.71, "gamma": 97.61}, "sites": [["C", "2i", 0.0014, 0.0953, 0.4818], ["C", "2i", 0.228, 0.494, 0.9727], ["C", "2i", 0.2323, 0.3061, 1.0085], ["C", "2i", 0.2626, 0.9016, 0.3839], ["C", "2i", 0.3161, 0.3267, 0.7765], ["C", "2i", 0.3208, 0.1359, 0.8125], ["C", "2i", 0.4014, 0.8481, 0.3173], ["H", "2i", 0.2707, 0.2948, 0.0991], ["H", "2i", 0.2614, 0.6449, 0.0321], ["S", "2i", 0.1597, 0.7268, 0.4682], ["S", "2i", 0.166, 0.1507, 0.3875], ["S", "2i", 0.1682, 0.5193, 0.8264], ["S", "2i", 0.1818, 0.059, 0.9146], ["S", "2i", 0.4878, 0.0195, 0.2279], ["S", "2i", 0.4966, 0.5998, 0.3059]], "relaxed_in": "r²SCAN+rVV10", "starting_structure": "a measured one from the Crystallography Open Database"}, "ground_state": {"method": "r²SCAN+rVV10", "program": "dft", "energy_above_hull_meV_per_atom": 365, "magnetic_order": "none"}, "notes_on_the_results": {"notes": ["By Löwdin's projections, S2's p orbital along the axis of Vzz holds 1.76 electrons, and the two across it 1.12 each on average; S3's p orbital along the axis of Vzz holds 1.80 electrons, and the two across it 1.13 each on average; S4's p orbital along the axis of Vzz holds 1.80 electrons, and the two across it 1.13 each on average. These counts move charge from anions to cations, so they compare only between sites with like neighbours, and to about 0.03 electron. In our tests such counts followed large changes of a gradient, but not always those of about 10%.", "Where the asymmetry is near 1, Vzz's sign and axis say little.", "The remaining notes are on the crystal's structure and ground state.", "In our tests on crystals of molecules, so narrow a gap in r²SCAN+rVV10 was typically 25 to 40% narrower than HSE06's, which may itself be too narrow."]}, "run_times": {"this_property": ["r²SCAN+rVV10 single point with electric field gradients (30 atoms, 108 k-points): 18 s on 16 vCPUs (AMD EPYC).", "r²SCAN+rVV10 single point (30 atoms, 108 k-points): 27 s on 16 vCPUs (AMD EPYC).", "Together these used 12 vCPU-minutes."]}}